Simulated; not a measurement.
{"formula": "SrFe2F6", "space_group": "C2/m", "property": "electric field gradients and quadrupole couplings", "method": {"name": "r²SCAN+U (U = 2.5 eV on Fe)", "program": "dft", "known_error": "In our tests on 74 crystals, none a known magnet or with a U, 83 quadrupole couplings lay typically 10% from the measured ones, but small ones can be far off, and in four salts with nearly degenerate d orbitals Fe's Mössbauer splittings were mostly 1.6 to 3 times too large."}, "notes": ["The gradients are for atoms at rest. Vzz is the tensor's principal value of largest size. A coupling is the size of eQVzz/h, for the isotope's tabulated quadrupole moment Q (Stone, IAEA, INDC(NDS)-0833, 2021). A site's number counts its element's sites in the structure's order.", "The gradients are those of the magnetic state, whose order, uneven filling of the orbitals or slight distortion can give a site a gradient or an asymmetry that the structure's symmetry forbids. Where it makes a site's atoms differ, the largest is given. An NQR line leaves out the hyperfine field of that order, which would split it.", "The remaining notes are on the crystal's structure and ground state.", "In our tests on five chlorides and bromides, the gap in r²SCAN with a U was up to 1.5 eV too narrow. We have tested no fluoride, whose gap may be several eV too narrow.", "r²SCAN+U can choose the wrong magnetic order, or give one to a crystal that really has none."], "caution": "The crystal's structure or ground state is in some doubt; see the notes after the results.", "values": {"sites": {"Sr": {"Vzz_1e21_V_per_m2": -2.19, "asymmetry": 0.23, "Vzz_axis": "at 28° to its shortest bond (to F)", "isotope": "87Sr", "quadrupole_coupling_size_MHz": 16.2, "highest_NQR_line_MHz": 2.68}, "Fe": {"Vzz_1e21_V_per_m2": 17.9, "asymmetry": 0.09}, "F1": {"Vzz_1e21_V_per_m2": -3.56, "asymmetry": 0.44}, "F2": {"Vzz_1e21_V_per_m2": -4.98, "asymmetry": 0.36}}}, "structure": {"cell": {"a": 5.323, "b": 9.628, "c": 5.188, "beta": 91.04}, "sites": [["Sr", "2a", 0, 0, 0], ["Fe", "4h", 0, 0.3367, 0.5], ["F", "4i", 0.3623, 0, 0.7228], ["F", "8j", 0.1837, 0.1773, 0.2852]], "relaxed_in": "r²SCAN+U (U = 2.5 eV on Fe)", "starting_structure": "a calculated one from the Open Quantum Materials Database"}, "ground_state": {"method": "r²SCAN+U", "program": "dft", "energy_above_hull_meV_per_atom": 41, "magnetic_order": "ferromagnetic", "kind_of_order_is_decided_in_this_method": false}, "notes_on_the_results": {"notes": ["The remaining notes are on the crystal's structure and ground state.", "The magnetic order is undecided, since the lowest states are too close to rank with confidence.", "The gap depends on the order: in r²SCAN+U and on the same k-points, another state, with opposed spins and no net moment, has a gap that is 0.17 eV wider.", "The electrons with a U may settle in several states, and this is the lowest that a search found in this cell."]}, "run_times": {"this_property": ["r²SCAN+U single point with electric field gradients (9 atoms, 360 k-points, spin-polarised): 12 s on 16 vCPUs (AMD EPYC)."]}}